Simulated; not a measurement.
{"formula": "C2H2O4·2H2O", "space_group": "P2_1/c", "property": "relaxed structure and formation energy", "method": {"name": "r²SCAN+rVV10", "program": "dft", "known_error": "On molecular and organic crystals with hydrogen in our tests, none with a Hubbard U, it put 14 formation energies 0.1 eV per atom below their measured enthalpies, and made volumes 5% too small, on average. Its competing phases and elements may have used any of our builds. Put on one zero, their energies agreed within 0.13 meV per atom in nine of ten, but about one magnetic run in fifty ended in another state."}, "notes": ["A learned potential took the relaxation's first steps, and DFT finished it. No distortion of lower symmetry was looked for, except any that an order of spins or orbitals brings, so the crystal may be unstable against one.", "The hull is built from a list of measured and predicted phases of these elements, in the same method. Most of those were relaxed by a learned potential and then loosely by DFT, which in a few left the potential's cell as it was.", "The formation energy leaves out zero-point energy, which matters with so much hydrogen.", "The cohesive energy is relative to free atoms, and not to free molecules.", "A label such as H1 counts that element's sites, in the structure's order.", "The formation energy is relative to graphite, H₂ molecules and O₂ molecules.", "In a crystal of molecules, the gap in r²SCAN+rVV10 was typically 35 to 45% narrower than by G₀W₀ in our tests."], "structure": {"cell": {"a": 5.067, "b": 4.845, "c": 9.57, "beta": 102.87}, "sites": [["C", "4e", 0.0977, 0.016, 0.4497], ["H", "4e", 0.1919, 0.6449, 0.7822], ["H", "4e", 0.2978, 0.0418, 0.1019], ["H", "4e", 0.497, 0.2024, 0.8494], ["O", "4e", 0.0638, 0.6728, 0.8519], ["O", "4e", 0.2633, 0.2036, 0.4653], ["O", "4e", 0.3451, 0.6096, 0.6707]], "relaxed_in": "r²SCAN+rVV10", "before_relaxation": {"source": "a calculated one from the Materials Project", "space_group": "P2_1/c", "cell": {"a": 5.163, "b": 5.071, "c": 10.063, "beta": 99.17}, "sites": [["C", "4e", 0.0959, 0.0221, 0.4492], ["H", "4e", 0.1906, 0.6212, 0.782], ["H", "4e", 0.2969, 0.0578, 0.1046], ["H", "4e", 0.4998, 0.1763, 0.8494], ["O", "4e", 0.065, 0.6527, 0.8528], ["O", "4e", 0.2568, 0.2051, 0.463], ["O", "4e", 0.3474, 0.5804, 0.673]]}}, "values": {"formation_energy_eV_per_atom": -1.084, "energy_above_hull_meV_per_atom": 47, "cohesive_energy_eV_per_atom": 4.41, "band_gap_eV": 4.07, "gap_is_direct": false, "least_direct_gap_eV": 4.13, "density_g_per_cm3": 1.83, "volume_Å3_per_atom": 8.18, "magnetic_order": "none", "dimensions_of_bonding": 0, "is_polar": false, "nearest_neighbours_Å": {"H–O": 0.97, "C–O": 1.22}, "neighbours": {"C": "2 O at 1.22 and 1.29 Å (126° apart) and 1 C at 1.53 Å", "H1": "1 O at 1.04 Å, facing 1 O at 1.46 Å (O–H···O 173°)", "H2 and H3": "1 O at 0.97 to 0.98 Å, facing 1 O at 1.78 to 1.85 Å (O–H···O 154 to 170°)", "O1": "1 H at 1.04 Å and 1 C at 1.29 Å", "O2": "1 C at 1.22 Å", "O3": "2 H at 0.97 and 0.98 Å (108° apart)"}, "lowest_mixture_of_other_formulas": [{"formula": "H2O", "space_group": "R-3", "share_of_atoms": 0.643, "formation_energy_eV_per_atom": -1.067, "structure_is_from": "the Materials Project"}, {"formula": "CO2", "space_group": "Pa-3", "share_of_atoms": 0.321, "formation_energy_eV_per_atom": -1.384, "structure_is_from": "the Materials Project"}, {"formula": "C", "share_of_atoms": 0.036}], "energy_above_that_mixture_meV_per_atom": 47}, "measured": ["Measured: formation enthalpy -1426 kJ/mol for C2H6O6 (298 K, combustion calorimetry).", "Measured: volume 8.76 Å³/atom (diffraction).", "Measured: volume 8.73 Å³/atom (100 K, diffraction)."], "notes_on_the_results": {"notes": ["The strongest bonds, judged by their lengths, form separate C₂H₂O₄ and H₂O groups, and the shortest contact between those is H–O at 1.46 Å. Between atoms other than H it is O–O at 2.50 Å.", "Another structure of this formula, a measured one (COD 2105667) in space group P2_1/c too, made of separate C₂H₆O₆ molecules, lies 3 meV per atom below the crystal, which counts as a tie, and has nearly the same volume.", "No moments survive from a start with parallel spins.", "The band gap is indirect, from a point near k = (0.3, 0.01, −0.4) to the zone-boundary point k = (0.5, 0.5, −0.5). The least direct gap lies at a point near k = (0.5, 0.44, 0). Here k is in the reciprocal axes of the conventional cell."]}, "run_times": {"relaxation_and_ground_state": ["The learned potential PET-MAD, first guess at the structure, which DFT may not use (28 atoms): 18 s on 4 vCPUs (AMD EPYC).", "r²SCAN+rVV10 single point (28 atoms, 40 k-points, spin-polarised): 12 s on 16 vCPUs (Intel Xeon).", "r²SCAN+rVV10 relaxation, 2 runs (28 atoms): 12 s (180 k-points, 2 steps) and 28 s (40 k-points, 15 steps) on 16 vCPUs (Intel Xeon).", "r²SCAN+rVV10 single point with band energies, 4 runs (28 atoms, 48 k-points): from 4 s (bands at 9 k-points) to 28 s (bands at 111 k-points) on 16 vCPUs, summing to 54 s.", "Together these used 29 vCPU-minutes."]}}